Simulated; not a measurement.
{"material": "amorphous Ti₀.₇Y₀.₃O₁.₈₅ on GaN", "family": "amorphous insulators on GaN and silicon carbide", "design": {"channel": "GaN", "host": "Ti", "guest": "Y", "share": 0.3, "nitrogen": 0}, "what": "one periodic stack of amorphous Ti₀.₇Y₀.₃O₁.₈₅ and GaN(0001), with two interfaces", "formula": "Ga120Ti28Y12H18N120O83", "method": "Quenched from the melt with the learned potential PET-MAD, and partly relaxed in r²SCAN with the channel's inner planes held. The barriers use this stack's line-up, HSE06 edges for the channel, and dielectric-dependent PBE0 edges for the vibrating glass. The channel is two mirrored halves, whose backs are capped with hydrogen and face each other across a gap.", "check_against_measurements": {"summary": "Barriers for holes were compared with 18 photoemission values from three groups, mostly of simple oxides on GaN. A change of insulator within one group's values was 0.63 eV off, against 1.03 eV for predicting no change, but among the metal oxides alone it was hardly better than predicting no change. Barriers for electrons failed the same check (1.6 eV off, no better than no change), and oxynitrides, the interface's own dipole and the other properties are unchecked.", "properties": {"barrier for holes": {"bar": "missed, with an error in a change of 0.63 eV, where 0.5 was allowed and predicting no change gives 1.03", "least_change_taken_as_resolved": "0.65 eV"}}, "failed": {"barrier for electrons": "an error in a change of 1.63 eV, against a bar of 0.50 and 1.60 for predicting no change"}}, "known_limit": "Against 12 measured cases on GaN and SiC, ten of this method's conduction edges were within about 0.8 eV, as often high as low. MgO's was about 3 eV too low, and that of an oxide of Al and Ti 1.5 eV too high. So a change in the barrier for electrons between insulators was no better than predicting none.", "caveats": ["By our own rule, a cell is partly crystallised if its cations' strongest Bragg peak is over half a perfect crystal's. Glassy ones have 0.15 to 0.4 of it, and some lie between.", "The hybrid's gaps of these glasses can miss those of real films by about 2 eV either way. Silica's is 9.9 eV against a measured 8.9 (Afanas'ev and Stesmans, 2000), and MgO's barriers on GaN are 2.3 eV for holes and 0.1 for electrons, against a measured 1.2 and 2.8 (Supardan and colleagues, 2019)."], "against_photoemission": "This very pair wasn't compared. In the check's TiO₂ on GaN, the insulator's conduction edge over the channel's valence edge is 0.53 eV above one group's measured value, and the barrier for holes is 0.34 eV above one group's measured value. This design may miss by another amount.", "quench_ps": 13.8, "partly_crystallised": false, "strongest_bragg_peak_of_the_cations": 0.283, "barriers_ev": {"electrons": 0.824, "holes": 0.926}, "r2scan_gap_at_one_k_point_ev": 2.273, "largest_force_left_ev_angstrom": 0.093, "structure_from_learned_potential": {"lattice_angstrom": [[9.567, 5.524, 0.0], [-9.567, 5.524, 0.0], [0.0, 0.0, 46.452]], "sites_fractional": [["Ga", 0.0056, 0.5052, 0.6047], ["Ga", 0.1698, 0.8351, 0.603], ["Ga", 0.0042, 0.0127, 0.6041], ["Ga", 0.167, 0.3372, 0.6061], ["Ga", 0.3391, 0.6705, 0.6026], ["Ga", 0.3377, 0.1696, 0.6035], ["Ga", 0.5013, 0.4987, 0.6038], ["Ga", 0.674, 0.8366, 0.6071], ["Ga", 0.5077, 0.0055, 0.6046], ["Ga", 0.6713, 0.3401, 0.6023], ["Ga", 0.8436, 0.6759, 0.6067], ["Ga", 0.836, 0.1689, 0.6019], ["N", 0.1711, 0.6689, 0.5895], ["N", 0.3387, 0.0024, 0.5906], ["N", 0.1744, 0.1761, 0.5905], ["N", 0.3353, 0.5001, 0.5904], ["N", 0.5079, 0.8385, 0.5914], ["N", 0.5031, 0.3353, 0.5894], ["N", 0.6717, 0.6675, 0.592], ["N", 0.832, 0.0007, 0.5895], ["N", 0.6693, 0.1714, 0.5894], ["N", 0.8404, 0.5082, 0.5911], ["N", 0.0053, 0.8429, 0.5906], ["N", 0.0031, 0.3382, 0.5902], ["Ga", 0.167, 0.6666, 0.5478], ["Ga", 0.3343, 0.0003, 0.5483], ["Ga", 0.1676, 0.1683, 0.5485], ["Ga", 0.3331, 0.499, 0.5484], ["Ga", 0.502, 0.8345, 0.5488], ["Ga", 0.5001, 0.3336, 0.5478], ["Ga", 0.6679, 0.6672, 0.5493], ["Ga", 0.8325, 0.9992, 0.5481], ["Ga", 0.6666, 0.1669, 0.5478], ["Ga", 0.8349, 0.502, 0.5486], ["Ga", 0.0002, 0.8345, 0.5486], ["Ga", 0.0011, 0.3345, 0.5482], ["N", 0.0, 0.5, 0.5343], ["N", 0.1667, 0.8333, 0.5343], ["N", 0.0, 0.0, 0.5343], ["N", 0.1667, 0.3333, 0.5343], ["N", 0.3333, 0.6667, 0.5343], ["N", 0.3333, 0.1667, 0.5343], ["N", 0.5, 0.5, 0.5343], ["N", 0.6667, 0.8333, 0.5343], ["N", 0.5, 0.0, 0.5343], ["N", 0.6667, 0.3333, 0.5343], ["N", 0.8333, 0.6667, 0.5343], ["N", 0.8333, 0.1667, 0.5343], ["Ga", 0.0, 0.5, 0.4922], ["Ga", 0.1667, 0.8333, 0.4922], ["Ga", 0.0, 0.0, 0.4922], ["Ga", 0.1667, 0.3333, 0.4922], ["Ga", 0.3333, 0.6667, 0.4922], ["Ga", 0.3333, 0.1667, 0.4922], ["Ga", 0.5, 0.5, 0.4922], ["Ga", 0.6667, 0.8333, 0.4922], ["Ga", 0.5, 0.0, 0.4922], ["Ga", 0.6667, 0.3333, 0.4922], ["Ga", 0.8333, 0.6667, 0.4922], ["Ga", 0.8333, 0.1667, 0.4922], ["N", 0.1667, 0.6667, 0.4784], ["N", 0.3333, 1.0, 0.4784], ["N", 0.1667, 0.1667, 0.4784], ["N", 0.3333, 0.5, 0.4784], ["N", 0.5, 0.8333, 0.4784], ["N", 0.5, 0.3333, 0.4784], ["N", 0.6667, 0.6667, 0.4784], ["N", 0.8333, 1.0, 0.4784], ["N", 0.6667, 0.1667, 0.4784], ["N", 0.8333, 0.5, 0.4784], ["N", 0.0, 0.8333, 0.4784], ["N", 1.0, 0.3333, 0.4784], ["Ga", 0.1667, 0.6667, 0.4363], ["Ga", 0.3333, 1.0, 0.4363], ["Ga", 0.1667, 0.1667, 0.4363], ["Ga", 0.3333, 0.5, 0.4363], ["Ga", 0.5, 0.8333, 0.4363], ["Ga", 0.5, 0.3333, 0.4363], ["Ga", 0.6667, 0.6667, 0.4363], ["Ga", 0.8333, 1.0, 0.4363], ["Ga", 0.6667, 0.1667, 0.4363], ["Ga", 0.8333, 0.5, 0.4363], ["Ga", 0.0, 0.8333, 0.4363], ["Ga", 1.0, 0.3333, 0.4363], ["N", 0.0, 0.5, 0.4225], ["N", 0.1667, 0.8333, 0.4225], ["N", 0.0, 0.0, 0.4225], ["N", 0.1667, 0.3333, 0.4225], ["N", 0.3333, 0.6667, 0.4225], ["N", 0.3333, 0.1667, 0.4225], ["N", 0.5, 0.5, 0.4225], ["N", 0.6667, 0.8333, 0.4225], ["N", 0.5, 0.0, 0.4225], ["N", 0.6667, 0.3333, 0.4225], ["N", 0.8333, 0.6667, 0.4225], ["N", 0.8333, 0.1667, 0.4225], ["Ga", 0.0, 0.5, 0.3804], ["Ga", 0.1667, 0.8333, 0.3804], ["Ga", 0.0, 0.0, 0.3804], ["Ga", 0.1667, 0.3333, 0.3804], ["Ga", 0.3333, 0.6667, 0.3804], ["Ga", 0.3333, 0.1667, 0.3804], ["Ga", 0.5, 0.5, 0.3804], ["Ga", 0.6667, 0.8333, 0.3804], ["Ga", 0.5, 0.0, 0.3804], ["Ga", 0.6667, 0.3333, 0.3804], ["Ga", 0.8333, 0.6667, 0.3804], ["Ga", 0.8333, 0.1667, 0.3804], ["N", 0.1667, 0.6667, 0.3666], ["N", 0.3333, 1.0, 0.3666], ["N", 0.1667, 0.1667, 0.3666], ["N", 0.3333, 0.5, 0.3666], ["N", 0.5, 0.8333, 0.3666], ["N", 0.5, 0.3333, 0.3666], ["N", 0.6667, 0.6667, 0.3666], ["N", 0.8333, 1.0, 0.3666], ["N", 0.6667, 0.1667, 0.3666], ["N", 0.8333, 0.5, 0.3666], ["N", 0.0, 0.8333, 0.3666], ["N", 1.0, 0.3333, 0.3666], ["H", 0.3333, 1.0, 0.3446], ["H", 0.1667, 0.1667, 0.3446], ["H", 0.3333, 0.5, 0.3446], ["H", 0.5, 0.8333, 0.3446], ["H", 0.6667, 0.6667, 0.3446], ["H", 0.6667, 0.1667, 0.3446], ["H", 0.8333, 0.5, 0.3446], ["H", 0.0, 0.8333, 0.3446], ["H", 1.0, 0.3333, 0.3446], ["Ga", 0.0001, 0.5014, 0.0012], ["Ga", 0.1616, 0.8323, 0.9997], ["Ga", 0.9936, 0.9968, 0.0001], ["Ga", 0.1589, 0.3305, 0.9987], ["Ga", 0.3285, 0.6661, 0.997], ["Ga", 0.3287, 0.171, 0.9991], ["Ga", 0.4965, 0.4986, 0.0015], ["Ga", 0.6675, 0.8293, 0.0002], ["Ga", 0.4974, 0.0005, 0.0064], ["Ga", 0.6546, 0.3247, 0.0005], ["Ga", 0.8281, 0.6628, 0.9974], ["Ga", 0.8304, 0.1652, 0.0019], ["N", 0.166, 0.6686, 0.0141], ["N", 0.3294, 0.0017, 0.0127], ["N", 0.1594, 0.1641, 0.0138], ["N", 0.3268, 0.5001, 0.0124], ["N", 0.4983, 0.8312, 0.0123], ["N", 0.4937, 0.3307, 0.0153], ["N", 0.6657, 0.6632, 0.0144], ["N", 0.8288, 0.9986, 0.0143], ["N", 0.6642, 0.1643, 0.0155], ["N", 0.8265, 0.495, 0.0117], ["N", 0.994, 0.829, 0.0131], ["N", 0.9957, 0.3335, 0.0148], ["Ga", 0.1673, 0.667, 0.0557], ["Ga", 0.3311, 0.0007, 0.0561], ["Ga", 0.1657, 0.1667, 0.0555], ["Ga", 0.3318, 0.4998, 0.0551], ["Ga", 0.4997, 0.831, 0.0559], ["Ga", 0.4989, 0.3328, 0.0564], ["Ga", 0.6673, 0.6658, 0.056], ["Ga", 0.8332, 0.9998, 0.0561], ["Ga", 0.6679, 0.1678, 0.0573], ["Ga", 0.8324, 0.4999, 0.0551], ["Ga", 0.9986, 0.8324, 0.0554], ["Ga", 0.0004, 0.3337, 0.0562], ["N", 0.0, 0.5, 0.0697], ["N", 0.1667, 0.8333, 0.0697], ["N", 0.0, 0.0, 0.0697], ["N", 0.1667, 0.3333, 0.0697], ["N", 0.3333, 0.6667, 0.0697], ["N", 0.3333, 0.1667, 0.0697], ["N", 0.5, 0.5, 0.0697], ["N", 0.6667, 0.8333, 0.0697], ["N", 0.5, 0.0, 0.0697], ["N", 0.6667, 0.3333, 0.0697], ["N", 0.8333, 0.6667, 0.0697], ["N", 0.8333, 0.1667, 0.0697], ["Ga", 0.0, 0.5, 0.1118], ["Ga", 0.1667, 0.8333, 0.1118], ["Ga", 0.0, 0.0, 0.1118], ["Ga", 0.1667, 0.3333, 0.1118], ["Ga", 0.3333, 0.6667, 0.1118], ["Ga", 0.3333, 0.1667, 0.1118], ["Ga", 0.5, 0.5, 0.1118], ["Ga", 0.6667, 0.8333, 0.1118], ["Ga", 0.5, 0.0, 0.1118], ["Ga", 0.6667, 0.3333, 0.1118], ["Ga", 0.8333, 0.6667, 0.1118], ["Ga", 0.8333, 0.1667, 0.1118], ["N", 0.1667, 0.6667, 0.1256], ["N", 0.3333, 1.0, 0.1256], ["N", 0.1667, 0.1667, 0.1256], ["N", 0.3333, 0.5, 0.1256], ["N", 0.5, 0.8333, 0.1256], ["N", 0.5, 0.3333, 0.1256], ["N", 0.6667, 0.6667, 0.1256], ["N", 0.8333, 1.0, 0.1256], ["N", 0.6667, 0.1667, 0.1256], ["N", 0.8333, 0.5, 0.1256], ["N", 0.0, 0.8333, 0.1256], ["N", 1.0, 0.3333, 0.1256], ["Ga", 0.1667, 0.6667, 0.1677], ["Ga", 0.3333, 1.0, 0.1677], ["Ga", 0.1667, 0.1667, 0.1677], ["Ga", 0.3333, 0.5, 0.1677], ["Ga", 0.5, 0.8333, 0.1677], ["Ga", 0.5, 0.3333, 0.1677], ["Ga", 0.6667, 0.6667, 0.1677], ["Ga", 0.8333, 1.0, 0.1677], ["Ga", 0.6667, 0.1667, 0.1677], ["Ga", 0.8333, 0.5, 0.1677], ["Ga", 0.0, 0.8333, 0.1677], ["Ga", 1.0, 0.3333, 0.1677], ["N", 0.0, 0.5, 0.1815], ["N", 0.1667, 0.8333, 0.1815], ["N", 0.0, 0.0, 0.1815], ["N", 0.1667, 0.3333, 0.1815], ["N", 0.3333, 0.6667, 0.1815], ["N", 0.3333, 0.1667, 0.1815], ["N", 0.5, 0.5, 0.1815], ["N", 0.6667, 0.8333, 0.1815], ["N", 0.5, 0.0, 0.1815], ["N", 0.6667, 0.3333, 0.1815], ["N", 0.8333, 0.6667, 0.1815], ["N", 0.8333, 0.1667, 0.1815], ["Ga", 0.0, 0.5, 0.2236], ["Ga", 0.1667, 0.8333, 0.2236], ["Ga", 0.0, 0.0, 0.2236], ["Ga", 0.1667, 0.3333, 0.2236], ["Ga", 0.3333, 0.6667, 0.2236], ["Ga", 0.3333, 0.1667, 0.2236], ["Ga", 0.5, 0.5, 0.2236], ["Ga", 0.6667, 0.8333, 0.2236], ["Ga", 0.5, 0.0, 0.2236], ["Ga", 0.6667, 0.3333, 0.2236], ["Ga", 0.8333, 0.6667, 0.2236], ["Ga", 0.8333, 0.1667, 0.2236], ["N", 0.1667, 0.6667, 0.2374], ["N", 0.3333, 1.0, 0.2374], ["N", 0.1667, 0.1667, 0.2374], ["N", 0.3333, 0.5, 0.2374], ["N", 0.5, 0.8333, 0.2374], ["N", 0.5, 0.3333, 0.2374], ["N", 0.6667, 0.6667, 0.2374], ["N", 0.8333, 1.0, 0.2374], ["N", 0.6667, 0.1667, 0.2374], ["N", 0.8333, 0.5, 0.2374], ["N", 0.0, 0.8333, 0.2374], ["N", 1.0, 0.3333, 0.2374], ["H", 0.3333, 1.0, 0.2594], ["H", 0.1667, 0.1667, 0.2594], ["H", 0.3333, 0.5, 0.2594], ["H", 0.5, 0.8333, 0.2594], ["H", 0.6667, 0.6667, 0.2594], ["H", 0.6667, 0.1667, 0.2594], ["H", 0.8333, 0.5, 0.2594], ["H", 0.0, 0.8333, 0.2594], ["H", 1.0, 0.3333, 0.2594], ["Ti", 0.1674, 0.6906, 0.9404], ["Ti", 0.2933, 0.0648, 0.7858], ["O", 0.7875, 0.0995, 0.87], ["O", 0.3542, 0.1684, 0.6436], ["O", 0.2754, 0.8981, 0.8033], ["O", 0.0765, 0.3882, 0.6981], ["O", 0.0926, 0.9599, 0.851], ["O", 0.3133, 0.1726, 0.8149], ["O", 0.6943, 0.8056, 0.9624], ["O", 0.5447, 0.0041, 0.8116], ["Ti", 0.4445, 0.3398, 0.9385], ["Ti", 0.398, 0.8247, 0.8252], ["O", 0.7475, 0.1838, 0.7637], ["O", 0.2214, 0.7724, 0.8495], ["O", 0.6381, 0.4279, 0.924], ["O", 0.1615, 0.2692, 0.8663], ["O", 0.8175, 0.3503, 0.9209], ["O", 0.9867, 0.9529, 0.9073], ["O", 0.6677, 0.3417, 0.6424], ["Y", 0.9028, 0.9004, 0.6719], ["O", 0.5403, 0.2077, 0.6871], ["Ti", 0.9207, 0.8758, 0.7702], ["O", 0.7179, 0.4234, 0.7432], ["O", 0.8091, 0.1888, 0.8166], ["O", 0.3467, 0.5799, 0.6932], ["O", 0.9993, 0.969, 0.7382], ["Y", 0.8852, 0.3585, 0.7315], ["O", 0.605, 0.0543, 0.9178], ["O", 0.9713, 0.9785, 0.9605], ["Y", 0.4782, 0.8101, 0.9053], ["Ti", 0.8192, 0.5602, 0.9219], ["O", 0.334, 0.2671, 0.6963], ["O", 0.033, 0.5389, 0.645], ["O", 0.0663, 0.9316, 0.795], ["O", 0.4971, 0.481, 0.963], ["O", 0.0256, 0.5104, 0.9608], ["Ti", 0.9416, 0.8537, 0.8734], ["O", 0.9693, 0.4786, 0.8508], ["O", 0.9982, 0.0624, 0.6409], ["Y", 0.6232, 0.604, 0.8588], ["O", 0.8966, 0.5848, 0.6988], ["O", 0.2652, 0.6618, 0.8025], ["O", 0.3409, 0.7193, 0.7494], ["O", 0.1766, 0.5062, 0.8802], ["Y", 0.4054, 0.5896, 0.7808], ["O", 0.9994, 0.2532, 0.755], ["O", 0.3221, 0.6917, 0.9576], ["Ti", 0.9712, 0.2389, 0.6701], ["O", 0.828, 0.9659, 0.7866], ["O", 0.042, 0.1994, 0.8161], ["O", 0.3003, 0.1933, 0.9607], ["Ti", 0.9533, 0.3282, 0.9434], ["O", 0.1055, 0.3068, 0.9605], ["O", 0.8948, 0.7072, 0.6461], ["O", 0.7408, 0.7378, 0.7018], ["O", 0.0918, 0.879, 0.6895], ["Y", 0.5488, 0.6455, 0.6737], ["Ti", 0.2368, 0.5822, 0.726], ["Ti", 0.2071, 0.5454, 0.6655], ["O", 0.7893, 0.8346, 0.855], ["O", 0.2596, 0.7533, 0.9058], ["Ti", 0.6749, 0.2021, 0.6615], ["O", 0.2763, 0.4179, 0.8069], ["O", 0.4934, 0.8625, 0.8604], ["O", 0.4501, 0.1911, 0.9149], ["Ti", 0.0312, 0.6831, 0.6674], ["O", 0.9667, 0.7048, 0.8565], ["O", 0.344, 0.0168, 0.7163], ["Y", 0.7006, 0.9502, 0.8322], ["O", 0.3506, 0.6558, 0.6419], ["O", 0.3135, 0.3526, 0.9157], ["O", 0.1736, 0.6669, 0.6901], ["O", 0.7976, 0.6942, 0.9028], ["O", 0.0709, 0.5445, 0.7504], ["O", 0.9696, 0.2232, 0.9124], ["Ti", 0.6968, 0.5145, 0.7799], ["Ti", 0.2427, 0.2816, 0.8292], ["O", 0.9767, 0.1152, 0.6934], ["Y", 0.1212, 0.1519, 0.9301], ["Ti", 0.11, 0.6305, 0.8751], ["Ti", 0.7554, 0.5897, 0.7164], ["O", 0.6922, 0.8204, 0.6463], ["O", 0.8264, 0.19, 0.6412], ["Ti", 0.1058, 0.8312, 0.8272], ["O", 0.5869, 0.47, 0.6977], ["O", 0.8062, 0.2411, 0.6908], ["Ti", 0.9123, 0.1616, 0.7872], ["O", 0.1389, 0.362, 0.6458], ["O", 0.2759, 0.4574, 0.7433], ["Y", 0.4795, 0.2541, 0.7316], ["O", 0.5791, 0.2449, 0.9654], ["O", 0.4728, 0.618, 0.891], ["O", 0.7195, 0.4718, 0.8635], ["O", 0.5298, 0.0307, 0.6453], ["Ti", 0.8341, 0.5194, 0.8348], ["O", 0.4097, 0.4227, 0.8531], ["O", 0.8424, 0.6677, 0.9561], ["Ti", 0.1636, 0.9465, 0.7266], ["Ti", 0.4667, 0.3204, 0.6684], ["Y", 0.9797, 0.2877, 0.8555], ["Ti", 0.6141, 0.2281, 0.9275], ["Ti", 0.7775, 0.0792, 0.9078], ["O", 0.8054, 0.6857, 0.7573], ["Ti", 0.1541, 0.6893, 0.7769], ["O", 0.7283, 0.3798, 0.8037], ["O", 0.4828, 0.1555, 0.7746], ["O", 0.8176, 0.183, 0.9624], ["Y", 0.3342, 0.9883, 0.6699], ["O", 0.0142, 0.6627, 0.8028], ["O", 0.2535, 0.134, 0.7513], ["Ti", 0.6494, 0.1826, 0.7939], ["O", 0.0063, 0.6164, 0.9099], ["O", 0.1808, 0.8235, 0.6423], ["O", 0.4864, 0.4684, 0.6439], ["O", 0.7366, 0.6094, 0.8155], ["Ti", 0.313, 0.4476, 0.8829], ["O", 0.5217, 0.7505, 0.8152], ["O", 0.7263, 0.9004, 0.9128], ["O", 0.1607, 0.8234, 0.9602], ["Ti", 0.8292, 0.8329, 0.9374], ["O", 0.5262, 0.4681, 0.7714], ["O", 0.1431, 0.824, 0.7525], ["Y", 0.149, 0.2448, 0.7257]]}, "structure_after_r2scan": {"lattice_angstrom": [[9.567, 5.524, 0.0], [-9.567, 5.524, 0.0], [0.0, 0.0, 46.452]], "sites_fractional": [["Ga", 0.0049, 0.5036, 0.6044], ["Ga", 0.169, 0.8332, 0.603], ["Ga", 0.0033, 0.0104, 0.6041], ["Ga", 0.1661, 0.3359, 0.6057], ["Ga", 0.3381, 0.6686, 0.6027], ["Ga", 0.3369, 0.1683, 0.6034], ["Ga", 0.5004, 0.4965, 0.6039], ["Ga", 0.6735, 0.8346, 0.6069], ["Ga", 0.5067, 0.0037, 0.6044], ["Ga", 0.6707, 0.3382, 0.6024], ["Ga", 0.8428, 0.6739, 0.6064], ["Ga", 0.8352, 0.1678, 0.6019], ["N", 0.1707, 0.6676, 0.5894], ["N", 0.3378, 0.001, 0.5906], ["N", 0.1733, 0.1745, 0.5905], ["N", 0.3349, 0.4987, 0.5904], ["N", 0.5071, 0.8367, 0.5914], ["N", 0.5027, 0.3338, 0.5894], ["N", 0.6706, 0.6655, 0.592], ["N", 0.8317, 0.9999, 0.5896], ["N", 0.6686, 0.17, 0.5893], ["N", 0.8397, 0.5064, 0.591], ["N", 0.0048, 0.8412, 0.5906], ["N", 0.0025, 0.3369, 0.59], ["Ga", 0.1671, 0.6666, 0.5479], ["Ga", 0.3341, 0.0001, 0.5484], ["Ga", 0.1675, 0.1682, 0.5485], ["Ga", 0.333, 0.4989, 0.5484], ["Ga", 0.502, 0.8343, 0.5488], ["Ga", 0.5001, 0.3335, 0.5478], ["Ga", 0.6677, 0.6669, 0.5492], ["Ga", 0.8325, 0.9991, 0.5481], ["Ga", 0.6665, 0.1667, 0.5478], ["Ga", 0.8348, 0.5018, 0.5486], ["Ga", 0.0002, 0.8343, 0.5486], ["Ga", 0.0009, 0.3343, 0.5482], ["N", 0.0, 0.5, 0.5343], ["N", 0.1667, 0.8333, 0.5343], ["N", 0.0, 0.0, 0.5343], ["N", 0.1667, 0.3333, 0.5343], ["N", 0.3333, 0.6667, 0.5343], ["N", 0.3333, 0.1667, 0.5343], ["N", 0.5, 0.5, 0.5343], ["N", 0.6667, 0.8333, 0.5343], ["N", 0.5, 0.0, 0.5343], ["N", 0.6667, 0.3333, 0.5343], ["N", 0.8333, 0.6667, 0.5343], ["N", 0.8333, 0.1667, 0.5343], ["Ga", 0.0, 0.5, 0.4922], ["Ga", 0.1667, 0.8333, 0.4922], ["Ga", 0.0, 0.0, 0.4922], ["Ga", 0.1667, 0.3333, 0.4922], ["Ga", 0.3333, 0.6667, 0.4922], ["Ga", 0.3333, 0.1667, 0.4922], ["Ga", 0.5, 0.5, 0.4922], ["Ga", 0.6667, 0.8333, 0.4922], ["Ga", 0.5, 0.0, 0.4922], ["Ga", 0.6667, 0.3333, 0.4922], ["Ga", 0.8333, 0.6667, 0.4922], ["Ga", 0.8333, 0.1667, 0.4922], ["N", 0.1667, 0.6667, 0.4784], ["N", 0.3333, 1.0, 0.4784], ["N", 0.1667, 0.1667, 0.4784], ["N", 0.3333, 0.5, 0.4784], ["N", 0.5, 0.8333, 0.4784], ["N", 0.5, 0.3333, 0.4784], ["N", 0.6667, 0.6667, 0.4784], ["N", 0.8333, 1.0, 0.4784], ["N", 0.6667, 0.1667, 0.4784], ["N", 0.8333, 0.5, 0.4784], ["N", 0.0, 0.8333, 0.4784], ["N", 1.0, 0.3333, 0.4784], ["Ga", 0.1667, 0.6667, 0.4363], ["Ga", 0.3333, 1.0, 0.4363], ["Ga", 0.1667, 0.1667, 0.4363], ["Ga", 0.3333, 0.5, 0.4363], ["Ga", 0.5, 0.8333, 0.4363], ["Ga", 0.5, 0.3333, 0.4363], ["Ga", 0.6667, 0.6667, 0.4363], ["Ga", 0.8333, 1.0, 0.4363], ["Ga", 0.6667, 0.1667, 0.4363], ["Ga", 0.8333, 0.5, 0.4363], ["Ga", 0.0, 0.8333, 0.4363], ["Ga", 1.0, 0.3333, 0.4363], ["N", 0.0, 0.5, 0.4225], ["N", 0.1667, 0.8333, 0.4225], ["N", 0.0, 0.0, 0.4225], ["N", 0.1667, 0.3333, 0.4225], ["N", 0.3333, 0.6667, 0.4225], ["N", 0.3333, 0.1667, 0.4225], ["N", 0.5, 0.5, 0.4225], ["N", 0.6667, 0.8333, 0.4225], ["N", 0.5, 0.0, 0.4225], ["N", 0.6667, 0.3333, 0.4225], ["N", 0.8333, 0.6667, 0.4225], ["N", 0.8333, 0.1667, 0.4225], ["Ga", 0.0, 0.5, 0.3804], ["Ga", 0.1667, 0.8333, 0.3804], ["Ga", 0.0, 0.0, 0.3804], ["Ga", 0.1667, 0.3333, 0.3804], ["Ga", 0.3333, 0.6667, 0.3804], ["Ga", 0.3333, 0.1667, 0.3804], ["Ga", 0.5, 0.5, 0.3804], ["Ga", 0.6667, 0.8333, 0.3804], ["Ga", 0.5, 0.0, 0.3804], ["Ga", 0.6667, 0.3333, 0.3804], ["Ga", 0.8333, 0.6667, 0.3804], ["Ga", 0.8333, 0.1667, 0.3804], ["N", 0.1667, 0.6667, 0.3666], ["N", 0.3333, 1.0, 0.3666], ["N", 0.1667, 0.1667, 0.3666], ["N", 0.3333, 0.5, 0.3666], ["N", 0.5, 0.8333, 0.3666], ["N", 0.5, 0.3333, 0.3666], ["N", 0.6667, 0.6667, 0.3666], ["N", 0.8333, 1.0, 0.3666], ["N", 0.6667, 0.1667, 0.3666], ["N", 0.8333, 0.5, 0.3666], ["N", 0.0, 0.8333, 0.3666], ["N", 1.0, 0.3333, 0.3666], ["H", 0.3333, 1.0, 0.3446], ["H", 0.1667, 0.1667, 0.3446], ["H", 0.3333, 0.5, 0.3446], ["H", 0.5, 0.8333, 0.3446], ["H", 0.6667, 0.6667, 0.3446], ["H", 0.6667, 0.1667, 0.3446], ["H", 0.8333, 0.5, 0.3446], ["H", 0.0, 0.8333, 0.3446], ["H", 1.0, 0.3333, 0.3446], ["Ga", 0.9977, 0.4955, 0.0005], ["Ga", 0.1621, 0.8298, 0.9994], ["Ga", 0.9924, 0.9942, 0.0002], ["Ga", 0.1604, 0.3288, 0.9984], ["Ga", 0.3305, 0.6673, 0.997], ["Ga", 0.3278, 0.1662, 0.9989], ["Ga", 0.4977, 0.4984, 0.9994], ["Ga", 0.6647, 0.83, 0.0002], ["Ga", 0.504, 0.0153, 0.0005], ["Ga", 0.653, 0.3142, 0.0003], ["Ga", 0.8287, 0.6629, 0.9992], ["Ga", 0.8318, 0.163, 0.0043], ["N", 0.1638, 0.664, 0.0135], ["N", 0.3285, 0.999, 0.0127], ["N", 0.1602, 0.1628, 0.0133], ["N", 0.329, 0.4994, 0.0119], ["N", 0.4975, 0.838, 0.0111], ["N", 0.4955, 0.3297, 0.0137], ["N", 0.6637, 0.6622, 0.0141], ["N", 0.8292, 0.9948, 0.015], ["N", 0.6696, 0.165, 0.0177], ["N", 0.8249, 0.4911, 0.0112], ["N", 0.9959, 0.8286, 0.0135], ["N", 0.9996, 0.3328, 0.015], ["Ga", 0.1669, 0.6665, 0.0554], ["Ga", 0.3324, 0.0001, 0.0554], ["Ga", 0.1658, 0.1665, 0.0554], ["Ga", 0.3323, 0.4999, 0.0547], ["Ga", 0.4994, 0.8341, 0.0548], ["Ga", 0.4993, 0.333, 0.0556], ["Ga", 0.6664, 0.6657, 0.0558], ["Ga", 0.833, 0.9988, 0.0565], ["Ga", 0.6669, 0.1666, 0.058], ["Ga", 0.8319, 0.4985, 0.055], ["Ga", 0.9996, 0.8328, 0.0556], ["Ga", 0.001, 0.334, 0.0564], ["N", 0.0, 0.5, 0.0697], ["N", 0.1667, 0.8333, 0.0697], ["N", 0.0, 0.0, 0.0697], ["N", 0.1667, 0.3333, 0.0697], ["N", 0.3333, 0.6667, 0.0697], ["N", 0.3333, 0.1667, 0.0697], ["N", 0.5, 0.5, 0.0697], ["N", 0.6667, 0.8333, 0.0697], ["N", 0.5, 0.0, 0.0697], ["N", 0.6667, 0.3333, 0.0697], ["N", 0.8333, 0.6667, 0.0697], ["N", 0.8333, 0.1667, 0.0697], ["Ga", 0.0, 0.5, 0.1118], ["Ga", 0.1667, 0.8333, 0.1118], ["Ga", 0.0, 0.0, 0.1118], ["Ga", 0.1667, 0.3333, 0.1118], ["Ga", 0.3333, 0.6667, 0.1118], ["Ga", 0.3333, 0.1667, 0.1118], ["Ga", 0.5, 0.5, 0.1118], ["Ga", 0.6667, 0.8333, 0.1118], ["Ga", 0.5, 0.0, 0.1118], ["Ga", 0.6667, 0.3333, 0.1118], ["Ga", 0.8333, 0.6667, 0.1118], ["Ga", 0.8333, 0.1667, 0.1118], ["N", 0.1667, 0.6667, 0.1256], ["N", 0.3333, 1.0, 0.1256], ["N", 0.1667, 0.1667, 0.1256], ["N", 0.3333, 0.5, 0.1256], ["N", 0.5, 0.8333, 0.1256], ["N", 0.5, 0.3333, 0.1256], ["N", 0.6667, 0.6667, 0.1256], ["N", 0.8333, 1.0, 0.1256], ["N", 0.6667, 0.1667, 0.1256], ["N", 0.8333, 0.5, 0.1256], ["N", 0.0, 0.8333, 0.1256], ["N", 1.0, 0.3333, 0.1256], ["Ga", 0.1667, 0.6667, 0.1677], ["Ga", 0.3333, 1.0, 0.1677], ["Ga", 0.1667, 0.1667, 0.1677], ["Ga", 0.3333, 0.5, 0.1677], ["Ga", 0.5, 0.8333, 0.1677], ["Ga", 0.5, 0.3333, 0.1677], ["Ga", 0.6667, 0.6667, 0.1677], ["Ga", 0.8333, 1.0, 0.1677], ["Ga", 0.6667, 0.1667, 0.1677], ["Ga", 0.8333, 0.5, 0.1677], ["Ga", 0.0, 0.8333, 0.1677], ["Ga", 1.0, 0.3333, 0.1677], ["N", 0.0, 0.5, 0.1815], ["N", 0.1667, 0.8333, 0.1815], ["N", 0.0, 0.0, 0.1815], ["N", 0.1667, 0.3333, 0.1815], ["N", 0.3333, 0.6667, 0.1815], ["N", 0.3333, 0.1667, 0.1815], ["N", 0.5, 0.5, 0.1815], ["N", 0.6667, 0.8333, 0.1815], ["N", 0.5, 0.0, 0.1815], ["N", 0.6667, 0.3333, 0.1815], ["N", 0.8333, 0.6667, 0.1815], ["N", 0.8333, 0.1667, 0.1815], ["Ga", 0.0, 0.5, 0.2236], ["Ga", 0.1667, 0.8333, 0.2236], ["Ga", 0.0, 0.0, 0.2236], ["Ga", 0.1667, 0.3333, 0.2236], ["Ga", 0.3333, 0.6667, 0.2236], ["Ga", 0.3333, 0.1667, 0.2236], ["Ga", 0.5, 0.5, 0.2236], ["Ga", 0.6667, 0.8333, 0.2236], ["Ga", 0.5, 0.0, 0.2236], ["Ga", 0.6667, 0.3333, 0.2236], ["Ga", 0.8333, 0.6667, 0.2236], ["Ga", 0.8333, 0.1667, 0.2236], ["N", 0.1667, 0.6667, 0.2374], ["N", 0.3333, 1.0, 0.2374], ["N", 0.1667, 0.1667, 0.2374], ["N", 0.3333, 0.5, 0.2374], ["N", 0.5, 0.8333, 0.2374], ["N", 0.5, 0.3333, 0.2374], ["N", 0.6667, 0.6667, 0.2374], ["N", 0.8333, 1.0, 0.2374], ["N", 0.6667, 0.1667, 0.2374], ["N", 0.8333, 0.5, 0.2374], ["N", 0.0, 0.8333, 0.2374], ["N", 1.0, 0.3333, 0.2374], ["H", 0.3333, 1.0, 0.2594], ["H", 0.1667, 0.1667, 0.2594], ["H", 0.3333, 0.5, 0.2594], ["H", 0.5, 0.8333, 0.2594], ["H", 0.6667, 0.6667, 0.2594], ["H", 0.6667, 0.1667, 0.2594], ["H", 0.8333, 0.5, 0.2594], ["H", 0.0, 0.8333, 0.2594], ["H", 1.0, 0.3333, 0.2594], ["Ti", 0.1562, 0.6703, 0.941], ["Ti", 0.276, 0.0378, 0.7853], ["O", 0.7713, 0.0835, 0.8687], ["O", 0.3517, 0.166, 0.6433], ["O", 0.2603, 0.879, 0.8064], ["O", 0.0712, 0.3791, 0.6977], ["O", 0.0713, 0.933, 0.8515], ["O", 0.2902, 0.1466, 0.8138], ["O", 0.68, 0.8049, 0.9621], ["O", 0.5266, 0.9697, 0.8098], ["Ti", 0.4432, 0.3334, 0.9372], ["Ti", 0.3801, 0.8032, 0.827], ["O", 0.7315, 0.1681, 0.7631], ["O", 0.1971, 0.7404, 0.8502], ["O", 0.6611, 0.4005, 0.9394], ["O", 0.1409, 0.2448, 0.8645], ["O", 0.7913, 0.2677, 0.9169], ["O", 0.9823, 0.9267, 0.9081], ["O", 0.6666, 0.3377, 0.6423], ["Y", 0.8993, 0.8936, 0.6722], ["O", 0.5355, 0.2027, 0.687], ["Ti", 0.9031, 0.8563, 0.7699], ["O", 0.7107, 0.4081, 0.7425], ["O", 0.7878, 0.1661, 0.8159], ["O", 0.3426, 0.5737, 0.6929], ["O", 0.9884, 0.949, 0.7384], ["Y", 0.8785, 0.3476, 0.7314], ["O", 0.5762, 0.0165, 0.9193], ["O", 0.9646, 0.9759, 0.9608], ["Y", 0.4645, 0.7835, 0.9071], ["Ti", 0.812, 0.5633, 0.9272], ["O", 0.3262, 0.255, 0.6967], ["O", 0.0315, 0.5359, 0.6445], ["O", 0.0437, 0.9035, 0.7952], ["O", 0.4886, 0.4795, 0.9605], ["O", 0.01, 0.4878, 0.9597], ["Ti", 0.9213, 0.8281, 0.8742], ["O", 0.9358, 0.4516, 0.8522], ["O", 0.9959, 0.0554, 0.6412], ["Y", 0.5864, 0.5959, 0.8512], ["O", 0.8902, 0.5772, 0.6982], ["O", 0.262, 0.6465, 0.8029], ["O", 0.3372, 0.7055, 0.7499], ["O", 0.1481, 0.4752, 0.8789], ["Y", 0.3951, 0.5703, 0.7803], ["O", 0.9846, 0.2374, 0.7543], ["O", 0.3135, 0.6755, 0.9572], ["Ti", 0.9678, 0.2316, 0.6702], ["O", 0.8083, 0.946, 0.7852], ["O", 0.0186, 0.1764, 0.8149], ["O", 0.3075, 0.1903, 0.9598], ["Ti", 0.9511, 0.3013, 0.9435], ["O", 0.1058, 0.2949, 0.9599], ["O", 0.893, 0.7022, 0.6457], ["O", 0.7355, 0.7285, 0.7014], ["O", 0.0871, 0.8705, 0.6897], ["Y", 0.545, 0.6418, 0.6732], ["Ti", 0.232, 0.5732, 0.7255], ["Ti", 0.2024, 0.5382, 0.6652], ["O", 0.7727, 0.8155, 0.8553], ["O", 0.2389, 0.7208, 0.9057], ["Ti", 0.672, 0.1982, 0.6616], ["O", 0.2538, 0.3847, 0.8015], ["O", 0.4779, 0.8427, 0.8611], ["O", 0.4671, 0.1997, 0.914], ["Ti", 0.028, 0.6781, 0.6671], ["O", 0.9429, 0.6786, 0.857], ["O", 0.3392, 0.0087, 0.716], ["Y", 0.6859, 0.9302, 0.8319], ["O", 0.3475, 0.6512, 0.642], ["O", 0.3082, 0.3293, 0.9128], ["O", 0.1667, 0.6569, 0.6902], ["O", 0.7726, 0.6754, 0.9065], ["O", 0.0655, 0.5367, 0.7497], ["O", 0.9628, 0.1885, 0.9133], ["Ti", 0.6866, 0.4938, 0.7785], ["Ti", 0.22, 0.2575, 0.8266], ["O", 0.9711, 0.1062, 0.6937], ["Y", 0.1176, 0.1293, 0.9292], ["Ti", 0.082, 0.6009, 0.8757], ["Ti", 0.7489, 0.5807, 0.7159], ["O", 0.6903, 0.8158, 0.6461], ["O", 0.8247, 0.188, 0.6411], ["Ti", 0.0851, 0.8049, 0.8277], ["O", 0.5793, 0.4619, 0.6977], ["O", 0.8017, 0.2326, 0.6909], ["Ti", 0.8914, 0.141, 0.7857], ["O", 0.1353, 0.3568, 0.6454], ["O", 0.267, 0.4444, 0.7421], ["Y", 0.4702, 0.2407, 0.7319], ["O", 0.5515, 0.162, 0.9707], ["O", 0.4488, 0.5939, 0.8884], ["O", 0.6779, 0.4568, 0.8623], ["O", 0.5266, 0.0279, 0.645], ["Ti", 0.8006, 0.4951, 0.8363], ["O", 0.3812, 0.4036, 0.8492], ["O", 0.8452, 0.6787, 0.9587], ["Ti", 0.1594, 0.935, 0.7268], ["Ti", 0.462, 0.3157, 0.669], ["Y", 0.9611, 0.2687, 0.8538], ["Ti", 0.6035, 0.1909, 0.9312], ["Ti", 0.7635, 0.0736, 0.9065], ["O", 0.7944, 0.6681, 0.7562], ["Ti", 0.1495, 0.6766, 0.7772], ["O", 0.7039, 0.3553, 0.8037], ["O", 0.4643, 0.1291, 0.7745], ["O", 0.818, 0.1731, 0.9651], ["Y", 0.331, 0.987, 0.6695], ["O", 0.0062, 0.6427, 0.802], ["O", 0.241, 0.1165, 0.7509], ["Ti", 0.6324, 0.1594, 0.7936], ["O", 0.9794, 0.5881, 0.9114], ["O", 0.1788, 0.821, 0.6423], ["O", 0.4841, 0.4643, 0.6439], ["O", 0.7295, 0.5957, 0.8133], ["Ti", 0.2902, 0.4209, 0.8808], ["O", 0.516, 0.7129, 0.8186], ["O", 0.7233, 0.8934, 0.9117], ["O", 0.155, 0.8093, 0.9599], ["Ti", 0.8177, 0.8311, 0.9378], ["O", 0.5159, 0.4471, 0.7696], ["O", 0.1574, 0.8261, 0.7547], ["Y", 0.1408, 0.2308, 0.7261]]}, "definitions": "The barrier for holes is the channel's valence edge less the insulator's, and that for electrons is the insulator's conduction edge less the channel's. By our own rule, the glass's valence edge passes over one filled level for every 20 anions, which in oxides usually puts it 0.2 to 0.7 eV under the highest, and with nitrogen can put it further. Its conduction edge passes over up to as many empty levels that are spread over fewer than ten atoms.", "run_times": ["r²SCAN and HSE06 on the channel's crystal (4 atoms): 11 s on 16 vCPUs (Intel Xeon).", "melt, quench and vibrations of the glass with PET-MAD, 6 runs (97 atoms): 1,514 to 4,468 s each on 4 vCPUs (AMD EPYC).", "r²SCAN relaxation of the glass in the DFT code, 6 runs (97 atoms): 209 to 408 s each on 16 vCPUs (AMD EPYC).", "levels of the glass in the DFT code, once with HSE06 and twice with dielectric-dependent PBE0, 6 runs (97 atoms): 216 to 552 s each on 16 vCPUs (AMD EPYC, Intel Xeon).", "melt and quench of the insulator on the channel with PET-MAD, 10 runs (291 atoms): 898 to 1,803 s each on 16 vCPUs (AMD EPYC, Intel Xeon).", "r²SCAN relaxation of the stack in the DFT code, 10 runs (381 atoms): 363 to 919 s each on 16 vCPUs (AMD EPYC, Intel Xeon)."]}